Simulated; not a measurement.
{"formula": "K3HBr2", "space_group": "P-3m1", "property": "spin–orbit splittings at the band edges", "method": {"name": "r²SCAN with spin–orbit coupling", "program": "dft", "known_error": "In our tests on 11 semiconductors with no atom heavier than tellurium, r²SCAN's split-off energies were typically 5% under the measured ones (in Carrier and Wei, arXiv:cond-mat/0403409), while its gaps are usually too narrow, and its spin splittings have had only one test against measurement (Sakano et al., arXiv:1205.3005)."}, "notes": ["The bands, and so the gap, were made self-consistent with spin–orbit coupling, with no atom moved.", "The crystal has an inversion, which with time reversal keeps every level twofold, so no band's spins are split.", "Coordinates of k are in the reciprocal axes of the conventional cell.", "The remaining notes are on the crystal's structure and ground state.", "The gap in r²SCAN+rVV10 is typically 20 to 30% too narrow, by our tests."], "structure": {"cell": {"a": 4.429, "c": 10.943}, "sites": [["K", "1a", 0, 0, 0], ["K", "2d", "1/3", "2/3", 0.3615], ["H", "1b", 0, 0, 0.5], ["Br", "2d", "1/3", "2/3", 0.8194]], "relaxed_in": "r²SCAN+rVV10", "starting_structure": "a calculated one from the Open Quantum Materials Database"}, "values": {"r²SCAN_gap_without_the_coupling_eV": 4.08, "r²SCAN_gap_with_the_coupling_eV": 4.08, "valence_top_at": "near k = (0.33, 0.33, 0.33)", "conduction_bottom_at": "A", "valence_spin_splitting_meV": 0, "valence_spin_splitting_coefficient_α_eV_Å": 0, "conduction_spin_splitting_meV": 0, "conduction_spin_splitting_coefficient_α_eV_Å": 0}, "ground_state": {"method": "r²SCAN+rVV10", "program": "dft", "energy_above_hull_meV_per_atom": 24, "magnetic_order": "none"}, "notes_on_the_results": {"notes": ["Without the coupling, neither edge is a threefold level that lies clear of the other bands, so no split-off energy is given."]}, "run_times": {"this_property": ["r²SCAN single point, 2 runs (6 atoms): 5 s (75 k-points) and 7 s (243 k-points) on 4 vCPUs (Intel Xeon).", "r²SCAN single point with band energies, 2 runs (6 atoms, 75 k-points): 7 s (bands at 24 k-points) and 10 s (bands at 59 k-points) on 4 vCPUs (Intel Xeon).", "r²SCAN+SOC single point with band energies (6 atoms, 75 k-points, with a search for the band edges over many further k-points): 7 s on 16 vCPUs (Intel Xeon).", "Together these used 3.8 vCPU-minutes."]}}